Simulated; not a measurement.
{"formula": "TlOsO3", "space_group": "R-3", "property": "refractive index and optical absorption", "method": {"name": "r²SCAN+rVV10 by independent particles, moved to HSE06's gap, without excitons, local fields, phonons or spin–orbit coupling", "program": "dft", "known_error": "We have no test on magnets, and in our tests on 54 other crystals with direct gaps over 1.2 eV, it missed the refractive index measured below the gap by 3% on average."}, "notes": ["Spin–orbit coupling, which is left out, may change the gap and this spectrum.", "The onsets share the error of HSE06's gap. In our one test on a magnet of a 4d or 5d metal HSE06's gap was about 2 eV wider than the measured one, and in 44 magnetic insulators of 3d metals it missed by 0.7 eV on average.", "Coordinates of k are in the reciprocal axes of the conventional cell.", "The remaining notes are on the crystal's structure and ground state.", "The crystal lies 50 meV per atom above another structure of this formula, one built by analogy with a form of TlNbO₃, in space group Cc.", "Without a U, the gap in r²SCAN+rVV10 of a compound with moments on an open d shell can be several times too narrow.", "With spin–orbit coupling a gap in r²SCAN+rVV10 is usually too narrow, so it needn't be nearer the real one than the gap without.", "The magnetic orders were compared without spin–orbit coupling, which is strong on Os, and can change which is lowest.", "r²SCAN+rVV10 can choose the wrong magnetic order, or give one to a crystal that really has none."], "caution": "Some of these results are doubtful; see the notes after them.", "values": {"refractive_index_at_long_wavelengths": 2.75, "electronic_permittivity": 7.56, "refractive_index_at_589_nm": 3.75, "refractive_index_at_589_nm_by_polarisation": {"across c": 4.11, "along c": 2.89}, "birefringence_at_long_wavelengths": 0.469, "birefringence_at_589_nm": 1.221, "abbe_number": null, "onset_of_direct_absorption_at_1_per_μm_eV": 2.04, "onset_above_band_gap_eV": 0.07, "onset_of_direct_absorption_at_10_per_μm_eV": 2.25, "direct_absorption_at_589_nm_per_μm": 2.7, "efficiency_of_an_ideal_solar_cell_0.5_μm_thick_by_direct_absorption_percent": 20.7}, "structure": {"cell": {"a": 5.313, "c": 19.95}, "sites": [["Tl", "6c", 0, 0, 0.1259], ["Os", "6c", 0, 0, 0.3334], ["O", "18f", 0, 0.3821, 0.9477]], "relaxed_in": "r²SCAN+rVV10", "starting_structure": "a calculated one, made by putting other elements into a structure from the Materials Project or the Crystallography Open Database and relaxing it with the learned potential PET-OMat"}, "ground_state": {"method": "r²SCAN+rVV10", "program": "dft", "energy_above_hull_meV_per_atom": 50, "magnetic_order": "antiferromagnetic"}, "notes_on_the_results": {"notes": ["Every transition is moved up by 0.90 eV, which makes the least direct gap 2.04 eV, as in HSE06. The band gap in HSE06 is 1.97 eV, and without phonons nothing is absorbed between the two.", "The transition across r²SCAN+rVV10's least direct gap, at a point near k = (0.33, 0.29, 0.87), is weak: its Kane energy 2|p|²/m is 0.05 eV, as a mean over polarisations (0.03 across c and 0.10 along c). No transition at that point up to 3.0 eV higher has a mean Kane energy of 1 eV.", "The polarisations' onsets lie close together: their spread, from where one reaches 1 per μm to where all do, is 0.02 eV.", "Up to 9 eV, the mean ε₂, smoothed by 0.1 eV, has peaks of 18 at 2.5 eV, 6.5 at 5.5 eV and 5.5 at 7.1 eV.", "Light of 589 nm lies above the direct gap, so the index there is the real part of a complex one, which we haven't tested and which can change fast with the wavelength. The mean index rises by 0.3078 from 656 to 486 nm, for an Abbe number of 9.0, which doesn't count, since the crystal absorbs at or near those wavelengths.", "Sunlight (AM1.5G) offers 15.2 mA/cm² above the band gap of 1.97 eV, of which a film 500 nm thick on a mirror, with no reflection at its front, absorbs 13.4 by direct transitions. With only the radiative loss of a perfect absorber with that gap, a film's efficiency would be 20.7%.", "In a magnet one shift for all transitions is crude, and those within an ion's own shell, which colour many such crystals, are missing. Local fields would lower the index and the absorption most for light polarised perpendicular to its layers. In our tests on four layered semiconductors, that index less the one within the layers was 0.2 to 0.6 too high, so a large birefringence may be half the real one, and a small one many times too small or of the wrong sign. With Tl, spin–orbit coupling could lower the edge by anything from almost nothing to about 1.2 eV, and no value from this spectrum is corrected for that. If p, d or f levels of Tl and Os form a band edge, spin–orbit coupling mixes them, which can brighten a weak or forbidden transition, though not one that parity forbids."]}, "run_times": {"this_property": ["HSE06 single point with band energies (10 atoms, 50 k-points, bands at 9 k-points, spin-polarised): 80 s on 16 vCPUs (Intel Xeon).", "r²SCAN+rVV10 single point with independent-particle optics (10 atoms, 245 k-points, 91 bands, k·p interpolation between the k-points, spin-polarised): 28 s on 16 vCPUs (AMD EPYC).", "r²SCAN+rVV10 single point with independent-particle optics (10 atoms, 245 k-points, 1 k-point for the optics, 24 empty bands, spin-polarised): 26 s on 16 vCPUs (Intel Xeon).", "Together these used 36 vCPU-minutes."]}}